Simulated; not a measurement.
{"formula": "La2Pd3AuSn4", "space_group": "P-4m2", "property": "Bader charges", "method": {"name": "r²SCAN, with Bader's analysis of the density", "program": "our DFT code", "known_error": "In our tests on over 100 crystals, our DFT code's and VASP's mean charges of an element differed by 0.01 e in the median, and by about 0.3 e at most, in perchlorates, where our DFT code's match a calculation with all the electrons."}, "notes": ["Sites are numbered by element in the order of the structure's list, and are given only where an element's atoms differ by 0.05 e or more.", "A Bader charge is not an oxidation state: in a salt it's usually smaller, and in an alloy it also counts how the atoms share the space.", "Our own script averages the atoms' charges, and gives any maximum of the density on a bond between two like atoms of a non-metal or metalloid to those atoms.", "Electrons between the atoms, as in an electride, count as an atom's unless the density has a maximum there.", "The values leave out spin–orbit coupling."], "structure": {"cell": {"a": 4.611, "c": 10.844}, "sites": [["La", "2g", 0, 0.5, 0.2441], ["Pd", "1a", 0, 0, 0], ["Pd", "2g", 0, 0.5, 0.6263], ["Au", "1b", 0.5, 0.5, 0], ["Sn", "1c", 0.5, 0.5, 0.5], ["Sn", "1d", 0, 0, 0.5], ["Sn", "2g", 0, 0.5, 0.8669]], "relaxed_in": "r²SCAN", "starting_structure": "a calculated one from the Alexandria database"}, "values": {"mean_charges_e": {"La": 1.6, "Pd": -0.94, "Au": -0.98, "Sn": 0.15}, "charges_of_unlike_sites_e": {"Pd1": -0.74, "Pd2": -1.05}, "mean_basin_volumes_Å3": {"La": 23.7, "Pd": 22.7, "Au": 24.8, "Sn": 22.5}}, "ground_state": {"method": "r²SCAN", "program": "our DFT code", "energy_above_hull_meV_per_atom": 0, "magnetic_order": "none"}, "run_times": {"this_property": ["Our DFT code, r²SCAN single point with Bader charges (10 atoms, 384 k-points): 50 s on 4 vCPUs (AMD EPYC)."]}}